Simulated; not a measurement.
{"material": "amorphous Ge₄₃As₉Te₂₅Se₂₃", "nominal_atomic_percent": {"As": 9.0, "Ge": 43.0, "Se": 23.0, "Te": 25.0}, "how_its_cells_were_made": "A learned potential (a NEP) cooled 6 melts of about 100 atoms (starting temperature 1200 K) at 0.7 K/ps, under 0.3 GPa, and another, PET-MAD, annealed them. VASP, in r²SCAN+rVV10 without spin, then relaxed each glass's atoms and volume at 0 K. The melts were cooled under a load, which was chosen to bring six trial glasses near their measured densities. So fast a quench leaves more disorder than a real glass has, and the composition may really crystallise or unmix.", "cells": 6, "density": {"method": "The volume that VASP's r²SCAN+rVV10 gave after the learned potential's quench.", "known_error": "It was about 4% under the measured density in 32 chalcogenide glasses and films.", "g_per_cm3": 5.08}, "thermal_conductivity": {"method": "Calculated by the harmonic theory of Allen and Feldman, in r²SCAN+rVV10 without spin, by our plane-wave PAW DFT code. That relaxed each cell's atoms again at its volume, to 0.003 eV/Å, and found its force constants by perturbation theory, at 300 eV and Γ. They were interpolated to 4×4×4 wavevectors, with the long-ranged forces of the Born charges. Those forces are left out in cells 1, 3, 4 and 5, where the filled and empty levels at that k-point, which may be a defect's, lie within 0.5 eV, and the levels there are smeared by 0.05 eV. A mode's diffusivity sums its couplings to the others by the heat flux, and we gave that sum's delta function a Gaussian's standard deviation of 0.37 to 0.39 meV, which is four spacings of the lower half of the modes. The modes have Bose–Einstein statistics, and the structure is frozen at every temperature. Anharmonicity, the long free paths of sound waves, any electrons' heat and a film's interfaces are left out.", "known_error": "It usually reads low, and it failed its check on changes. For about 35 chalcogenide glasses and films at room temperature, it gave a median of about 0.75 of the measured value, and 0.6 to 1.15 for eight in ten. Most bulk selenides read about 0.7, as did Ge₂Sb₂Te₅, the best-measured film, while one laboratory's films and two Te-rich glasses mostly read high. It followed the changes among bulk Ge–Ga–Se glasses, but among like tellurides it did worse than assuming none. Other temperatures are unchecked, and many such glasses soften or crystallise below 600 K.", "numerical_tests": "In tests on about ten chalcogenide cells, another k-point moved the value at 300 K by up to 4%, and the recommended 500 eV by about 1% at most. Leaving out the Born charges' forces lowered it by 2 to 6%. VASP's force constants, with our own sum, gave 7% more in one cell. Twice the atoms moved GeSe₂'s by −1 ± 3%.", "at_300_k_w_per_m_k": 0.168, "its_standard_error_over_the_cells": 0.003, "by_cell_at_300_k_w_per_m_k": {"1": 0.17, "2": 0.167, "3": 0.181, "4": 0.161, "5": 0.164, "6": 0.162}, "thermal_diffusivity_at_300_k_mm2_per_s": 0.122, "by_temperature_w_per_m_k": {"100 K": 0.152, "150 K": 0.161, "200 K": 0.165, "250 K": 0.167, "300 K": 0.168, "400 K": 0.169, "500 K": 0.169, "600 K": 0.169}}, "minimum_thermal_conductivity": {"method": "Cahill and Pohl's formula, for comparison, with the speeds of sound from Voigt's averages of VASP's r²SCAN+rVV10 elastic constants. For those a learned potential proposed how the ions follow a strain.", "known_error": "It reads high. For about 35 chalcogenides, the value at 300 K was a median 1.3 times the measured one, and 1.1 to 2.1 for eight in ten. Such cells' Young's moduli average about 14% under the measured ones, so the speeds are probably a little low.", "longitudinal_and_transverse_speeds_km_per_s": [2.65, 1.47], "at_300_k_w_per_m_k": 0.33, "at_high_temperature_w_per_m_k": 0.33}, "thermodynamics": {"method": "Our harmonic sums over the same r²SCAN+rVV10 modes of our DFT code, at constant volume.", "known_error": "They weren't checked against measurements. They leave out anharmonicity, expansion, the glass transition and the configurational entropy.", "heat_capacity_j_per_g_k": {"100 K": 0.205, "150 K": 0.241, "200 K": 0.257, "250 K": 0.266, "300 K": 0.271, "400 K": 0.276, "500 K": 0.279, "600 K": 0.28}, "vibrational_entropy_at_300_k_j_per_k_and_mole_of_atoms": 41.9, "zero_point_energy_mev_per_atom": 24.7}, "vibrations": {"method": "Our sums over the same harmonic r²SCAN+rVV10 modes and Allen–Feldman diffusivities of our DFT code, with the cells pooled. A participation ratio is 1 where all atoms share a mode's energy equally.", "known_error": "They weren't checked against measurements. In four cells of various glasses, VASP's wavenumbers agreed within about 5 cm⁻¹ (root mean square). So small a cell describes the lowest band poorly, and overstates a localised mode's participation ratio.", "columns": ["per cent of the modes", "their mean diffusivity in mm²/s", "per cent of the conductivity at 300 K", "their mean participation ratio at Γ", "per cent of the infrared intensity at Γ, by the Born charges of cells 2 and 6"], "by_wavenumber_per_cm": {"0 to 20": [1.5, 0.641, 8.4, 0.26, 0.1], "20 to 40": [7.7, 0.32, 21.0, 0.39, 1.4], "40 to 60": [11.6, 0.229, 22.8, 0.44, 3.3], "60 to 80": [12.9, 0.179, 19.7, 0.46, 3.7], "80 to 100": [10.7, 0.125, 11.3, 0.43, 5.8], "100 to 120": [7.2, 0.085, 5.1, 0.34, 6.6], "120 to 140": [5.4, 0.054, 2.4, 0.24, 6.1], "140 to 160": [5.4, 0.038, 1.7, 0.18, 8.9], "160 to 180": [6.0, 0.031, 1.5, 0.17, 11.5], "180 to 200": [6.2, 0.034, 1.7, 0.18, 10.2], "200 to 220": [6.8, 0.032, 1.7, 0.16, 13.1], "220 to 240": [6.1, 0.022, 1.0, 0.13, 10.5], "240 to 260": [5.9, 0.02, 0.9, 0.13, 9.2], "260 to 280": [4.5, 0.013, 0.4, 0.08, 6.8], "280 to 300": [2.0, 0.004, 0.1, 0.05, 2.8], "300 to 320": [0.1, 0.001, 0.0, 0.03, 0.0]}}, "run_times": ["r²SCAN+rVV10 relaxation, perturbation theory and Allen–Feldman sums in our DFT code, 4 runs (99 to 101 atoms): 857 to 1,199 s each on 16 vCPUs (AMD EPYC).", "r²SCAN+rVV10 relaxation, perturbation theory with a field and Allen–Feldman sums in our DFT code, 2 runs (101 atoms): 1,079 to 1,313 s each on 16 vCPUs (AMD EPYC)."]}